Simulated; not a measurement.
{"formula": "Ca3GaN", "space_group": "Pm-3m", "property": "Bader charges", "method": {"name": "r²SCAN, with Bader's analysis of the density", "program": "our DFT code", "known_error": "In our tests on over 100 crystals, our DFT code's and VASP's mean charges of an element differed by 0.01 e in the median, and by about 0.3 e at most, in perchlorates, where our DFT code's match a calculation with all the electrons."}, "notes": ["A Bader charge is not an oxidation state: in a salt it's usually smaller, and in an alloy it also counts how the atoms share the space.", "Our own script averages the atoms' charges, and gives any maximum of the density on a bond between two like atoms of a non-metal or metalloid to those atoms.", "Electrons between the atoms, as in an electride, count as an atom's unless the density has a maximum there."], "structure": {"cell": {"a": 4.852}, "sites": [["Ca", "3c", 0, 0.5, 0.5], ["Ga", "1a", 0, 0, 0], ["N", "1b", 0.5, 0.5, 0.5]], "relaxed_in": "r²SCAN", "starting_structure": "a calculated one from the Alexandria database"}, "values": {"mean_charges_e": {"Ca": 1.35, "Ga": -1.98, "N": -2.06}, "mean_basin_volumes_Å3": {"Ca": 15.0, "Ga": 48.8, "N": 20.4}}, "ground_state": {"method": "r²SCAN", "program": "our DFT code", "energy_above_hull_meV_per_atom": 49, "magnetic_order": "none"}, "run_times": {"this_property": ["Our DFT code, r²SCAN single point with Bader charges (5 atoms, 686 k-points): 4 s on 4 vCPUs (AMD EPYC)."]}}